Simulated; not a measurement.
{"formula": "Sc3B5O12", "space_group": "Pmna", "property": "Bader charges", "method": {"name": "r²SCAN, with Bader's analysis of the density", "program": "our DFT code", "known_error": "In our tests on over 100 crystals, our DFT code's and VASP's mean charges of an element differed by 0.01 e in the median, and by about 0.3 e at most, in perchlorates, where our DFT code's match a calculation with all the electrons."}, "notes": ["Sites are numbered by element in the order of the structure's list, and are given only where an element's atoms differ by 0.05 e or more.", "A Bader charge is not an oxidation state: in a salt it's usually smaller, and in an alloy it also counts how the atoms share the space.", "Our own script averages the atoms' charges, and gives any maximum of the density on a bond between two like atoms of a non-metal or metalloid to those atoms.", "The remaining notes are on the crystal's structure and ground state.", "The gap in r²SCAN is typically 20 to 30% too narrow, by our tests."], "values": {"mean_charges_e": {"Sc": 2.15, "B": 2.44, "O": -1.55}, "charges_of_unlike_sites_e": {"O1": -1.57, "O2": -1.49, "O3": -1.48, "O4": -1.54, "O5": -1.6, "O6": -1.57, "O7": -1.52, "O8": -1.58}, "mean_basin_volumes_Å3": {"Sc": 8.4, "B": 1.1, "O": 11.5}}, "structure": {"cell": {"a": 12.436, "b": 4.433, "c": 12.22}, "sites": [["Sc", "4e", 0.1299, 0, 0], ["Sc", "8i", 0.1358, 0.0135, 0.3047], ["B", "4f", 0.3375, 0.5, 0], ["B", "4h", 0, 0.4613, 0.369], ["B", "4h", 0, 0.4677, 0.1456], ["B", "8i", 0.2022, 0.4572, 0.8502], ["O", "4g", 0.25, 0.6794, 0.25], ["O", "4h", 0, 0.2247, 0.6451], ["O", "4h", 0, 0.2385, 0.0639], ["O", "4h", 0, 0.3002, 0.2573], ["O", "8i", 0.0944, 0.3283, 0.8579], ["O", "8i", 0.0967, 0.3347, 0.4219], ["O", "8i", 0.2038, 0.2213, 0.1531], ["O", "8i", 0.2332, 0.2963, 0.5625]], "relaxed_in": "r²SCAN", "starting_structure": "a calculated one from the Materials Project"}, "ground_state": {"method": "r²SCAN", "program": "our DFT code", "energy_above_hull_meV_per_atom": 0, "magnetic_order": "none"}, "run_times": {"this_property": ["Our DFT code, r²SCAN single point with Bader charges (80 atoms, 81 k-points): 73 s on 16 vCPUs (AMD EPYC)."]}}